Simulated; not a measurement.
{"formula": "AcNiF6", "space_group": "C2/m", "property": "Bader charges", "method": {"name": "r²SCAN+U (U = 2.4 eV on Ni), with Bader's analysis of the density", "program": "our DFT code", "known_error": "In our tests on over 100 crystals, our DFT code's and VASP's mean charges of an element differed by 0.01 e in the median, and by about 0.3 e at most, in perchlorates, where our DFT code's match a calculation with all the electrons."}, "notes": ["Sites are numbered by element in the order of the structure's list, and are given only where an element's atoms differ by 0.05 e or more.", "A Bader charge is not an oxidation state: in a salt it's usually smaller, and in an alloy it also counts how the atoms share the space.", "Our own script averages the atoms' charges, and gives any maximum of the density on a bond between two like atoms of a non-metal or metalloid to those atoms.", "The values leave out spin–orbit coupling.", "The remaining notes are on the crystal's structure and ground state.", "In our tests on five chlorides and bromides, the gap in r²SCAN with a U was up to 1.5 eV too narrow. We have tested no fluoride, whose gap may be several eV too narrow.", "r²SCAN+U can choose the wrong magnetic order, or give one to a crystal that really has none.", "With a U, an order of the d orbitals can distort a crystal far more than it really does."], "caution": "The crystal's structure or ground state is in some doubt; see the notes after the results.", "values": {"mean_charges_e": {"Ni": 1.75, "Ac": 2.55, "F": -0.72}, "charges_of_unlike_sites_e": {"F1": -0.66, "F2": -0.74}, "mean_basin_volumes_Å3": {"Ni": 7.0, "Ac": 20.0, "F": 12.3}}, "structure": {"cell": {"a": 5.969, "b": 7.012, "c": 4.939, "beta": 102.94}, "sites": [["Ni", "2a", 0, 0, 0], ["Ac", "2d", 0, 0.5, 0.5], ["F", "4i", 0.2841, 0, 0.9457], ["F", "8j", 0.1084, 0.1817, 0.2872]], "relaxed_in": "r²SCAN+U (U = 2.4 eV on Ni)", "starting_structure": "a calculated one from the Open Quantum Materials Database"}, "ground_state": {"method": "r²SCAN+U", "program": "our DFT code", "energy_above_hull_meV_per_atom": 0, "magnetic_order": "ferromagnetic", "kind_of_order_is_decided_in_this_method": false}, "notes_on_the_results": {"notes": ["The remaining notes are on the crystal's structure and ground state.", "The crystal's relaxation began in space group R-3m with 8 atoms in the primitive cell, and didn't keep that symmetry.", "The magnetic order is undecided, since the lowest states are too close to rank with confidence."]}, "run_times": {"this_property": ["Our DFT code, r²SCAN+U single point with Bader charges (8 atoms, 360 k-points, spin-polarised): 2.9 min on 4 vCPUs (Intel Xeon)."]}}